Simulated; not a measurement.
{"formula": "ZnNiGeO4", "space_group": "Cmcm", "property": "band gap", "method": {"name": "HSE06, without phonons or spin–orbit coupling", "program": "dft", "known_error": "In our tests on 44 magnetic insulators of 3d metals, HSE06 missed the measured gap, mostly an edge of absorption, by 0.7 eV on average, and was usually too wide."}, "notes": ["Whether the gap is direct is judged in the zone of the magnetic cell, which is twice as large as the crystal's primitive cell and folds its bands.", "Excitations within a partly filled d shell can absorb light far below this gap.", "The remaining notes are on the crystal's structure and ground state.", "r²SCAN+U can choose the wrong magnetic order, or give one to a crystal that really has none."], "caution": "The crystal's structure or ground state is in some doubt; see the notes after the results.", "structure": {"cell": {"a": 5.601, "b": 8.773, "c": 6.152}, "sites": [["Zn", "4c", 0, 0.3368, 0.25], ["Ni", "4a", 0, 0, 0], ["Ge", "4c", 0, 0.6519, 0.25], ["O", "8f", 0, 0.2321, 0.5209], ["O", "8g", 0.2392, 0.5157, 0.25]], "relaxed_in": "r²SCAN+U (U = 2.4 eV on Ni)", "starting_structure": "a calculated one from the Alexandria database"}, "values": {"band_gap_eV": 3.56, "gap_type": "indirect", "least_direct_gap_eV": 3.71, "sizes_of_the_largest_moments_within_atomic_spheres_μB": {"Ni": 1.73}}, "ground_state": {"method": "r²SCAN+U", "program": "dft", "energy_above_hull_meV_per_atom": 89, "band_gap_eV": 2.43, "magnetic_order": "antiferromagnetic"}, "notes_on_the_results": {"notes": ["The remaining notes are on the crystal's structure and ground state.", "The crystal lies 89 meV per atom above another structure of this formula, one from OQMD in space group P4_122."]}, "run_times": {"this_property": ["HSE06 single point with band energies (28 atoms, 24 k-points, bands at 4 k-points, spin-polarised): 52 s on 16 vCPUs (AMD EPYC)."]}}